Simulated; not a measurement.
{"formula": "C5H3AgO3", "space_group": "P2_1/c", "property": "spin–orbit splittings at the band edges", "method": {"name": "r²SCAN with spin–orbit coupling", "program": "dft", "known_error": "In our tests on 11 semiconductors with no atom heavier than tellurium, r²SCAN's split-off energies were typically 5% under the measured ones (in Carrier and Wei, arXiv:cond-mat/0403409), while its gaps are usually too narrow, and its spin splittings have had only one test against measurement (Sakano et al., arXiv:1205.3005)."}, "notes": ["The bands, and so the gap, were made self-consistent with spin–orbit coupling, with no atom moved.", "The crystal has an inversion, which with time reversal keeps every level twofold, so no band's spins are split.", "Coordinates of k are in the reciprocal axes of the conventional cell.", "The remaining notes are on the crystal's structure and ground state.", "r²SCAN+rVV10 puts Cu's and Ag's filled d levels too high, so such a compound's gap is typically 0.6 to 1.1 eV too narrow, and can close."], "values": {"r²SCAN_gap_without_the_coupling_eV": 2.72, "r²SCAN_gap_with_the_coupling_eV": 2.69, "valence_top_at": "zone-boundary point k = (0.5, 0, 0)", "conduction_bottom_at": "near k = (0.02, 0, −0.46)", "valence_spin_splitting_meV": 0, "valence_spin_splitting_coefficient_α_eV_Å": 0, "conduction_spin_splitting_meV": 0, "conduction_spin_splitting_coefficient_α_eV_Å": 0}, "structure": {"cell": {"a": 5.621, "b": 16.903, "c": 6.39, "beta": 125.81}, "sites": [["Ag", "4e", 0.1967, 0.0023, 0.3606], ["H", "4e", -0.0132, 0.7176, 0.881], ["H", "4e", 0.1372, 0.1295, 0.0479], ["H", "4e", 0.4601, 0.2113, 0.503], ["C", "4e", 0.1877, 0.6918, 0.0413], ["C", "4e", 0.3671, 0.1447, 0.1577], ["C", "4e", 0.4436, 0.6251, 0.4028], ["C", "4e", 0.4734, 0.5782, 0.6094], ["C", "4e", 0.4659, 0.6877, 0.1067], ["O", "4e", 0.1701, 0.6543, 0.2186], ["O", "4e", 0.2395, 0.5631, 0.5877], ["O", "4e", 0.271, 0.0562, 0.7085]], "relaxed_in": "r²SCAN+rVV10", "starting_structure": "a measured one from the Crystallography Open Database"}, "ground_state": {"method": "r²SCAN+rVV10", "program": "dft", "energy_above_hull_meV_per_atom": 294, "magnetic_order": "none"}, "notes_on_the_results": {"notes": ["Without the coupling, neither edge is a threefold level that lies clear of the other bands, so no split-off energy is given.", "The remaining notes are on the crystal's structure and ground state.", "Its volume ends 6% smaller than in the measured structure from which it began. The calculation leaves out thermal and zero-point expansion."]}, "run_times": {"this_property": ["r²SCAN single point, 2 runs (48 atoms): 12 s (24 k-points) and 18 s (88 k-points) on 16 vCPUs (AMD EPYC).", "r²SCAN single point with band energies, 3 runs (48 atoms, 24 k-points): from 18 s (bands at 58 k-points) to 21 s (bands at 44 k-points) on 16 vCPUs (AMD EPYC), summing to 57 s.", "r²SCAN+SOC single point with band energies (48 atoms, 24 k-points, with a search for the band edges over many further k-points): 31 s on 16 vCPUs (AMD EPYC).", "Together these used 31 vCPU-minutes."]}}